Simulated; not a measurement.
{"formula": "Rb2HfF6", "space_group": "P-3m1", "property": "band gap under pressure", "method": {"name": "r²SCAN, from cells of slightly less and more volume with the shape and atoms relaxed, at 0 K", "program": "dft", "known_error": "In our tests of r²SCAN on nine mostly stiff crystals without moments, the gap's dE/d ln V was on average 1.0 eV from the measured one and its dE/dP 7 meV per GPa, though a soft crystal's error per GPa can be many times that."}, "notes": ["The slopes leave out spin–orbit coupling, which can change them.", "The remaining notes are on the crystal's structure and ground state.", "The gap of a halide in r²SCAN is typically 25 to 35% too narrow, by our tests."], "caution": "Some of these results are doubtful; see the notes after them.", "values": {"gap_slope_with_pressure_meV_per_GPa": null, "gap_slope_with_log_volume_eV": null, "least_direct_gap_slope_with_log_volume_eV": null, "hydrostatic_bulk_modulus_GPa": 28.0}, "structure": {"cell": {"a": 6.106, "c": 4.773}, "sites": [["Rb", "2d", "1/3", "2/3", 0.3032], ["Hf", "1a", 0, 0, 0], ["F", "6i", 0.1584, 0.8416, 0.7698]], "relaxed_in": "r²SCAN", "starting_structure": "a measured one from the Crystallography Open Database"}, "ground_state": {"method": "r²SCAN", "program": "dft", "energy_above_hull_meV_per_atom": 0, "band_gap_eV": 8.18, "band_gap_with_spin_orbit_eV": 8.16, "magnetic_order": "none"}, "notes_on_the_results": {"notes": ["With 2% less and more volume (steps of 0.02 in ln V), and the shape and atoms relaxed, the pressure changes by +0.60 and −0.52 GPa, which is a bulk modulus of 28.0 GPa. Each 1% of volume changes a by 0.28% and c by 0.44%.", "The r²SCAN gap changes by +39 meV when squeezed and by −52 meV when stretched. Those make no single slope. The squeezed side alone gives a dE/d ln V of −1.94 eV and the stretched side −2.62, and neither counts as a result.", "The least direct gap changes by +37 meV when squeezed and by −51 meV when stretched. Those make no single slope. The squeezed side alone gives a dE/d ln V of −1.87 eV and the stretched side −2.56, and neither counts as a result."]}, "run_times": {"this_property": ["r²SCAN relaxation in a fixed cell, 5 runs (9 atoms, 252 k-points): from 6 s (1 step) to 9 s (4 steps) on 16 vCPUs (AMD EPYC), summing to 36 s.", "r²SCAN single point with band energies, 3 runs (9 atoms, 80 k-points, bands at 52 k-points): 10 s each on 4 vCPUs (AMD EPYC), summing to 30 s.", "Together these used 12 vCPU-minutes."]}}